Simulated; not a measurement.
{"what": "Modifying a surface, as before an etch: added O, on bare NiAl(110)", "coverage": "12 O atoms in the cell, which is 13.0 per nm², or 3/2 for each (1×1) cell of the unreconstructed face", "series": "The coverage changes, through 1, 4, 8, 12, 16 and 24 in the cell.", "method": "Plane-wave PAW DFT in our DFT code, with a smooth cutoff centred on 570 eV, a Γ-centred 3×3 mesh, a dipole correction, and Gaussian smearing of 0.2 eV, extrapolated to zero. Slabs and gases were relaxed in r²SCAN+rVV10. RPBE and rev-vdW-DF2 are single points on the r²SCAN+rVV10 structures and lattice, and of those only rev-vdW-DF2 has dispersion. The cell keeps the untreated lattice, so a modified layer can be strained. Energies have no zero-point, thermal or spin–orbit terms, and none is a barrier. Each slab's energy had a search for lower electronic states, spin-polarised ones included. Each gas is the lowest of a few shapes, in each functional's own lowest spin, which needn't be the measured ground state.", "starting_surface": "Al₃₂Ni₃₂, over 92.4 Å². The slab was cut from the bulk crystal, with 4 atomic layers. The lowest 2 are held at the bulk's places.", "search": "Basin hopping with short anneals, on the learned potentials PET-MAD-XS and PET-MAD-S (1.6), which have no spin, tried 17,148 structures, with the added atoms on the surface, in its bonds and beneath it. From the lowest, 200 more were tried on another learned potential. The lowest structures at a neighbouring coverage (after a further search) and with other added elements were also tried here, first on a learned potential. The structure shown was missed by this coverage's own search, and found by a further search from a neighbouring coverage's lowest. The surface's own atoms could move, but none was added or lost. A structure didn't count if a molecule had come off, if two like added atoms had bonded, if one lay among the held atoms, or if it stood over 6 Å above the starting top. DFT calculated 22 of them and relaxed 7, with PET-MAD-S choosing the optimiser's steps. DFT ranked them without spin, apart from the few that had a search for lower states, and then tried 20 of the others again with spin. The lowest in this cell needn't be the real surface's form, nor one that it can reach.", "known_errors": "This kind's check against measurements passed for structures, and missed for energies and levels. In r²SCAN+rVV10, 25 bond lengths of adatoms on metals, Si and Ge were off by a mean 1.3% (0.03 Å), and the commonest site was right in all 30 layers, though for I on Ni(100) the lowest structure was a rebuilt one, and not the measured overlayer. It overbound H, O, Cl and I on metals by a mean 12% of the bond to the free atom (0.41 eV in 14 cases, against a mark of 8%), and by 28% in the four with a halogen. On those 14, rev-vdW-DF2 erred by 12% and RPBE by 5%. They take the lowest calculated coverage, which can be below the measured one. In r²SCAN+rVV10, eight changes of a work function, ionisation energy or electron affinity were off by a mean 38% (0.51 eV, against a mark of 25%), and 11 of 12 measured signs were right. The largest error was 87% (2.6 eV), for O on diamond, where the search found a rebuilt layer that the real surface needn't have. Against nine measured enthalpies of reactions among main-group gases, the bare electronic energies were off by a mean 2% (0.16 eV) in r²SCAN+rVV10, 8% in RPBE, 5% in rev-vdW-DF2 and 2% in HSE06. Against four of tungsten's fluorides, which also lack spin–orbit coupling, r²SCAN+rVV10 overbound by a mean 7% (0.9 eV). Removal energies haven't been checked against measurements, and aren't etch rates. They can jump by several eV between coverages, with how well the hole heals. Of about 1,600 whose remaining atoms another calculation also reached, a fifth were over 10% lower with the rest in its lowest known form. RPBE's removal energies can be far below the others'. In one test each on Si, TiN and HfO₂, relaxing the slabs in RPBE at its own volume raised them by 1, 5 and 19% (up to 0.65 eV), which closed under a fifth of that difference. A second search, twice as hard and from another seed, ended over 0.05 eV a cell above or below the first in 3 of 78 plain overlayers, and in 33 of 76 rebuilt layers. Those 33 differed by a median 3% of the mean reaction energy (0.04 eV), and four by over 10%. On the same structures and one k-point, VASP differed from our DFT code by a mean 0.7% in both 173 reaction energies (0.01 eV) and 100 removal energies (0.03 eV). Lower structures can still have been missed. A rebuilt layer's shift of levels depends on the structure that its search ended in, which all the methods share. In 76 such layers a second search moved it by a mean 22% (0.24 eV) in r²SCAN+rVV10, and by up to 2 eV, with a change of sign. It moved 78 plain overlayers' shifts by a mean 4%, and seven of those by 0.05 to 0.5 eV.", "doubts": ["Some of these results are doubtful; see the notes after them."], "lowest_structure_in_r²SCAN+rVV10": "Back bonds broken in the cell: 52. Added atoms that lie beneath a neighbour: 6. Atoms other than H, N, O, S and halogens that lie over 1.2 Å from the starting places that they best match: 6 Al (up to 4.8 Å; 5 lifted by over 1.5 Å, and at most 4.5) and 4 Ni (up to 4.8 Å). With so many moved, another matching of the atoms could give far fewer broken and new bonds. New bonds among the surface's own atoms: 24 Ni–Ni.", "reaction_energies_eV (negative is downhill)": [{"reaction": "1/2 O₂(g) → O(surface)", "mean_from_the_starting_surface": {"r²SCAN+rVV10": -4.08, "RPBE": -3.45, "rev-vdW-DF2": -3.97}, "methods_on_its_sign": "they agree", "mean_from_8_to_12_in_the_cell": {"r²SCAN+rVV10": -4.54, "RPBE": -3.87, "rev-vdW-DF2": -4.37}}, {"reaction": "O(g) → O(surface)", "mean_from_the_starting_surface": {"r²SCAN+rVV10": -6.91, "RPBE": -6.35, "rev-vdW-DF2": -7.05}, "methods_on_its_sign": "they agree"}, {"reaction": "H₂O(g) → O(surface) + H₂(g)", "mean_from_the_starting_surface": {"r²SCAN+rVV10": -1.6, "RPBE": -1.09, "rev-vdW-DF2": -1.54}, "methods_on_its_sign": "they agree"}], "taking_off_an_atom": {"about": "The energy to take one atom of the surface into the gas, alone or with ligands from within 5 Å. PET-MAD-S ranked up to 12 unlike atoms that have enough within that reach, mostly with only their own and the nearest others, and DFT relaxed what the easiest of those left behind. That had no further search, so each value is an upper bound on its reaction's energy in this cell. A lone atom was taken from a modified site. Bonds and moves are net changes, since a like atom can drop into the hole. Only these products were tried.", "from_this_surface": [{"leaves_as": "Ni(g)", "its_unpaired_electrons_in_r²SCAN+rVV10": 2, "energy_eV": {"r²SCAN+rVV10": 4.9, "RPBE": 4.14, "rev-vdW-DF2": 4.94}, "methods_on_the_sign": "they agree", "bonds_cut": {"Al–Ni": 3, "Ni–Ni": 4, "Ni–O": 1}, "net_bonds_gained_by_the_rest": {"Ni–Ni": 1}, "atoms_tried": 1, "largest_move_of_the_rest_Å": 0.49, "doubts": ["Some of these results are doubtful; see the notes after them."], "notes_on_the_results": {"doubts": ["It's magnetic in r²SCAN+rVV10 (2.8 μB over all atoms) but hardly or not at all in RPBE, so that may be r²SCAN's known excess of magnetism."]}}, {"leaves_as": "NiO(g)", "its_unpaired_electrons_in_r²SCAN+rVV10": 2, "energy_eV": {"r²SCAN+rVV10": 9.8, "RPBE": 8.13, "rev-vdW-DF2": 9.15}, "methods_on_the_sign": "they agree", "bonds_cut": {"Al–Ni": 3, "Ni–Ni": 4, "Al–O": 3}, "net_bonds_gained_by_the_rest": {"Al–Al": 1, "Al–Ni": 1}, "its_ligands": "It had 1 of its 1 ligand already.", "atoms_tried": 2, "largest_move_of_the_rest_Å": 0.96, "doubts": ["Some of these results are doubtful; see the notes after them."], "with_the_rest_in_its_lowest_known_form": {"about": "Another calculation reached a lower structure of the remaining atoms, by taking NiO off the surface with added O (12 in the cell), in another structure of that surface. Getting there from this one may take several hops, which weren't calculated.", "energy_eV": {"r²SCAN+rVV10": 8.03, "RPBE": 6.46, "rev-vdW-DF2": 7.43}}, "notes_on_the_results": {"doubts": ["It's magnetic in r²SCAN+rVV10 (2.4 μB over all atoms) but hardly or not at all in RPBE, so that may be r²SCAN's known excess of magnetism."]}}, {"leaves_as": "AlO(g)", "its_unpaired_electrons_in_r²SCAN+rVV10": 1, "energy_eV": {"r²SCAN+rVV10": 8.74, "RPBE": 6.83, "rev-vdW-DF2": 7.71}, "methods_on_the_sign": "they agree", "bonds_cut": {"Al–Ni": 4, "Al–O": 2}, "net_bonds_gained_by_the_rest": {"Al–Ni": 2, "Ni–O": -2}, "its_ligands": "It had 1 of its 1 ligand already.", "atoms_tried": 8, "largest_move_of_the_rest_Å": 0.76, "doubts": ["Some of these results are doubtful; see the notes after them."], "notes_on_the_results": {"doubts": ["It's magnetic in r²SCAN+rVV10 (1.8 μB over all atoms) but hardly or not at all in RPBE, so that may be r²SCAN's known excess of magnetism."]}}], "from_the_starting_surface": [{"leaves_as": "Ni(g)", "its_unpaired_electrons_in_r²SCAN+rVV10": 2, "energy_eV": {"r²SCAN+rVV10": 5.87, "RPBE": 5.21, "rev-vdW-DF2": 5.91}, "methods_on_the_sign": "they agree", "bonds_cut": {"Al–Ni": 6}, "atoms_tried": 1, "largest_move_of_the_rest_Å": 0.11}]}, "the_modified_layer": {"about": "All in r²SCAN+rVV10, as means over each group. For the surface's own atoms, two numbers are the values before and after the modification. Bonds are judged by distance. A back bond joins two of the starting surface's atoms, other than H and terminal groups, and counts as broken once it's 25% longer or another atom has gone into it. ICOHP (more negative for a stronger covalent bond, and not a bond energy) and the bond order ICOBI come from our DFT code's own, still provisional projection, and compare only between bonds of the same elements. Bader's charges are left out where their basins are in doubt. Löwdin's depend on the projection, and show only trends.", "added_atoms": [{"atoms": "4 O, bonded to 3 Al, with at least one of those over 0.6 Å above it", "height_over_those_Å": 0.11, "Bader_charge_e": -1.77, "Löwdin_charge_e": -0.84, "O–Al": {"length_Å": 1.807, "range_Å": [1.76, 1.84], "ICOHP_eV": -5.35, "ICOBI": 0.51}}, {"atoms": "3 O, bonded to 3 Al", "height_over_those_Å": 0.66, "Bader_charge_e": -1.72, "Löwdin_charge_e": -0.85, "O–Al": {"length_Å": 1.817, "range_Å": [1.76, 1.9], "ICOHP_eV": -5.35, "ICOBI": 0.51}}, {"atoms": "3 O, bonded to 2 Al", "height_over_those_Å": 0.56, "Bader_charge_e": -1.7, "Löwdin_charge_e": -0.87, "O–Al": {"length_Å": 1.68, "ICOHP_eV": -7.59, "ICOBI": 0.79}}, {"atoms": "2 O, bonded to 3 Al and 1 Ni, with at least one of those over 0.6 Å above it", "height_over_those_Å": 0.17, "Bader_charge_e": -1.7, "Löwdin_charge_e": -0.83, "O–Al": {"length_Å": 1.863, "ICOHP_eV": -5.01, "ICOBI": 0.47}, "O–Ni": {"length_Å": 2.132, "ICOHP_eV": -0.92, "ICOBI": 0.13}}], "lowest_and_highest_added_atom_over_the_starting_top_Å": [1.01, 3.07], "mean_distance_to_the_nearest_like_added_atom_Å": {"O": 2.64}, "the_surface's_atoms": [{"atoms": "3 Al, bonded to 1 O of the added atoms", "rise_Å": -0.01, "Bader_charge_e": [1.51, 1.9], "change_of_Löwdin_charge_e": 0.39, "back_bonds_an_atom": {"before": 6.0, "kept": 5.3, "broken": 0.7}, "kept_back_bonds": {"to": "Ni", "length_Å": [2.511, 2.548], "ICOHP_eV": [-1.4, -1.57], "ICOBI": [0.237, 0.263]}}, {"atoms": "3 Al, bonded to 2 O of the added atoms", "rise_Å": -0.03, "Bader_charge_e": [1.51, 2.09], "change_of_Löwdin_charge_e": 0.71, "back_bonds_an_atom": {"before": 6.0, "kept": 4.7, "broken": 1.3}, "kept_back_bonds": {"to": "Ni", "length_Å": [2.515, 2.584], "ICOHP_eV": [-1.36, -1.45], "ICOBI": [0.231, 0.231]}}, {"atoms": "1 Al, bonded to 4 O of the added atoms", "rise_Å": 1.49, "Bader_charge_e": [1.51, 2.58], "change_of_Löwdin_charge_e": 1.72, "back_bonds_an_atom": {"before": 6.0, "kept": 0.0, "broken": 6.0}}, {"atoms": "5 lifted Al, bonded to 4 O of the added atoms", "rise_Å": 3.8, "Bader_charge_e": [1.9, 2.57], "change_of_Löwdin_charge_e": 1.77, "back_bonds_an_atom": {"before": 7.6, "kept": 0.4, "broken": 7.2, "new": {"Al": 0.4}}, "kept_back_bonds": {"to": "Ni", "length_Å": [2.379, 2.948], "ICOHP_eV": [-1.43, -0.28], "ICOBI": [0.228, 0.043]}}, {"atoms": "2 Ni, bonded to 1 O of the added atoms", "rise_Å": -0.29, "Bader_charge_e": [-1.81, -0.82], "change_of_Löwdin_charge_e": -0.1, "size_of_the_Hirshfeld_moment_μB": [0, 0.4], "back_bonds_an_atom": {"before": 6.0, "kept": 4.0, "broken": 2.0, "new": {"Ni": 4.0}}, "kept_back_bonds": {"to": "Al", "length_Å": [2.456, 2.572], "ICOHP_eV": [-1.58, -1.35], "ICOBI": [0.268, 0.227]}}], "broken_back_bonds_in_the_cell": 52, "the_cell's_net_and_summed_absolute_moments_μB": {"after": [2.74, 3.4]}}, "levels_eV": {"work_function_before_and_after": {"r²SCAN+rVV10": [4.87, 4.87], "RPBE": [4.62, 4.64], "rev-vdW-DF2": [4.89, 4.99]}, "its_change": {"r²SCAN+rVV10": 0.0, "RPBE": 0.02, "rev-vdW-DF2": 0.1}}, "other_structures": {"others_that_r²SCAN+rVV10_relaxed_to_within_0.01_to_0.2_eV_a_cell": 1, "some_with_other_sites_or_bonds (which needn't be the next lowest)": [{"r²SCAN+rVV10_energy_above_this_one_eV_a_cell": 0.55, "added_atoms": "6 O bonded to 3 Al, with at least one of those over 0.6 Å above it; 3 O bonded to 2 Al; 2 O bonded to 3 Al; 1 O bonded to 3 Al and 1 Ni. Broken bonds of the surface's own: 58. New ones: 29."}, {"r²SCAN+rVV10_energy_above_this_one_eV_a_cell": 0.57, "added_atoms": "5 O bonded to 3 Al, with at least one of those over 0.6 Å above it; 3 O bonded to 2 Al; 3 O bonded to 3 Al; 1 O bonded to 2 Al and 1 Ni, with at least one of those over 0.6 Å above it. Broken bonds of the surface's own: 58. New ones: 31."}]}, "structure": {"about": "Relaxed in r²SCAN+rVV10, in Cartesian Å, and without its 32 deepest atoms.", "cell": [[11.43, 0.0, 0.0], [-5.715, 8.082, 0.0], [0.0, 0.0, 26.0]], "added": ["O 10.07 0.16 11.20", "O 4.22 0.16 11.20", "O -4.29 6.73 11.17", "O 7.14 0.87 10.81", "O 1.43 0.99 10.23", "O 7.14 4.04 9.72", "O 0.05 6.91 9.16", "O 2.81 6.91 9.16", "O 5.65 6.65 9.15", "O -2.79 6.65 9.15", "O 5.54 1.72 9.14", "O 8.75 1.72 9.14"], "others": ["Al 5.85 7.84 10.59", "Al -3.00 7.84 10.59", "Al 8.69 0.26 10.23", "Al 5.59 0.26 10.23", "Al 7.14 5.71 9.66", "Al 7.14 2.35 9.62", "Al 1.43 1.96 8.64", "Al 1.43 6.09 8.27", "Al 4.17 6.45 8.02", "Al -1.31 6.45 8.02", "Al 9.96 1.84 7.86", "Al 4.33 1.84 7.86", "Ni 2.69 3.92 7.86", "Ni 0.16 3.92 7.86", "Ni 0.17 0.07 7.66", "Ni 2.69 0.07 7.66", "Al 4.37 4.04 6.14", "Al -1.51 4.04 6.14", "Al 7.14 4.10 6.10", "Ni 9.82 0.00 6.08", "Ni 4.47 0.00 6.08", "Ni 2.82 5.95 6.05", "Ni 0.03 5.95 6.05", "Ni 1.43 8.04 6.01", "Ni 2.85 1.98 6.01", "Ni 0.01 1.98 6.01", "Ni 5.69 6.12 5.98", "Ni -2.83 6.12 5.98", "Al 1.43 3.97 5.94", "Ni 5.79 2.04 5.90", "Ni 8.50 2.04 5.90", "Ni -4.29 8.07 5.79"]}, "notes_on_the_results": {"doubts": ["It's magnetic in r²SCAN+rVV10 (3.4 μB over all atoms) but hardly or not at all in RPBE, so that may be r²SCAN's known excess of magnetism."]}, "run_times": ["r²SCAN+rVV10 relaxation of the starting surface in our DFT code, with other functionals' single points (64 atoms): 1,199 s on 16 vCPUs (AMD EPYC).", "r²SCAN+rVV10 relaxations of a gas in our DFT code, with other functionals' single points, 7 runs (1 to 3 atoms): 29 to 1,726 s each on 8 vCPUs (AMD EPYC).", "relaxations with the treatment undone, on the learned potential PET-MAD-S (1.6): 14 s on 32 vCPUs (AMD EPYC 9755).", "r²SCAN+rVV10 relaxations of the surfaces that products leave behind, in our DFT code, with other functionals' single points, 2 runs (63 to 75 atoms): 813 to 6,321 s each on 32 vCPUs (AMD EPYC 9755, Intel Xeon).", "basin hopping on the learned potentials PET-MAD-XS and PET-MAD-S (1.6), 5 runs (76 atoms): 1,362 to 4,272 s each on 16 vCPUs (AMD EPYC, Intel Xeon).", "random changes to structures, with no calculation: 5 s on 4 vCPUs (Intel Xeon).", "relaxations with a learned potential, and not DFT, 5 runs (76 atoms): 1 to 26 s each on one shared H100.", "r²SCAN+rVV10 relaxations of a coverage's candidates in our DFT code, with other functionals' single points, 4 runs (76 atoms): 1,304 to 10,252 s each on 32 vCPUs (AMD EPYC, AMD EPYC 9755, Intel Xeon)."]}